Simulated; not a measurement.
{"formula": "Ni2Mo3O8", "space_group": "P6_3mc", "property": "spontaneous polarisation and its reversal", "method": {"name": "r²SCAN+U (U = 2.4 eV on Ni and 2.7 eV on Mo), with a search for a non-polar structure from which the Berry phase could be followed, at 0 K", "program": "The DFT code, with our own scripts for that search"}, "notes": ["The reference was relaxed with its symmetry held, and is given with its own axes, origin and order of sites.", "The remaining notes are on the crystal's structure and ground state.", "In our tests on oxides of divalent Mn or Ni, the gap in r²SCAN with a U was mostly too narrow, by up to 1.8 eV.", "r²SCAN+U can choose the wrong magnetic order, or give one to a crystal that really has none.", "A U works against bonds between atoms of Mo or W, and favours moments in their place: in our tests with r²SCAN, it removed the pairs of MoO₂'s measured structure, and took the real La₂Mo₂O₇ from 9 to 67 meV per atom above the hull. This crystal has such bonds, so its energy above the hull is probably too high."], "caution": "Some of these results are doubtful; see the notes after them.", "values": {"spontaneous_polarisation_μC_per_cm2": null, "switching_barrier_upper_bound_meV_per_atom": null, "polar_well_depth_upper_bound_meV_per_atom": null, "ideal_switching_field_upper_bound_MV_per_cm": null, "reference_energy_above_the_crystal_meV_per_atom": 258, "reference_structure": {"space_group": "P-1", "cell": {"a": 5.85, "b": 6.044, "c": 10.115, "alpha": 86.85, "beta": 82.61, "gamma": 62.89}, "sites": [["Ni", "2i", 0.0236, 0.2379, 0.009], ["Ni", "2i", 0.2171, 0.1884, 0.4606], ["Mo", "2i", 0.247, 0.9217, 0.7335], ["Mo", "2i", 0.2546, 0.5938, 0.2194], ["Mo", "2i", 0.3157, 0.4008, 0.7311], ["O", "2i", 0.0195, 0.7939, 0.3674], ["O", "2i", 0.0931, 0.9347, 0.1319], ["O", "2i", 0.0999, 0.6868, 0.6439], ["O", "2i", 0.1614, 0.4348, 0.104], ["O", "2i", 0.3044, 0.1513, 0.8546], ["O", "2i", 0.3398, 0.6206, 0.8684], ["O", "2i", 0.4065, 0.3515, 0.3551], ["O", "2i", 0.4458, 0.1005, 0.6156]]}}, "structure": {"cell": {"a": 5.745, "c": 9.937}, "sites": [["Ni", "2b", "1/3", "2/3", 0], ["Ni", "2b", "1/3", "2/3", 0.4379], ["Mo", "6c", 0.1456, 0.8544, 0.7007], ["O", "2a", 0, 0, 0.0584], ["O", "2b", "1/3", "2/3", 0.8027], ["O", "6c", 0.1691, 0.8309, 0.3165], ["O", "6c", 0.4886, 0.5114, 0.5843]], "relaxed_in": "r²SCAN+U (U = 2.4 eV on Ni and 2.7 eV on Mo)", "starting_structure": "a calculated one from the Materials Cloud three-dimensional crystals database, as copied in the data set Massive Atomic Diversity"}, "ground_state": {"method": "r²SCAN+U", "program": "dft", "energy_above_hull_meV_per_atom": 127, "magnetic_order": "antiferromagnetic"}, "notes_on_the_results": {"notes": ["No polarisation or barrier is given. The reference is a non-polar structure halfway to the reversed crystal, but its moments aren't the crystal's. Routes that move the atoms far, as a large turn of a group does, or that shear the cell much, as sliding layers do, aren't tried.", "Another reference, in space group C2/c, lies 277 meV per atom above the crystal. It gives no polarisation, since its moments aren't the crystal's.", "Of three possible references that were found, DFT was given only the two that a learned potential, PET-OMat, chose after relaxing each itself. No value here is the potential's.", "With no path to it, a reference this high says little of how firmly the crystal is polar, and no depth is given for the polar well."], "on_the_method": {"known_error": "In our tests on eight crystals a second program repeated the reference's energy within about 4 meV per atom, but those references all had sound paths to their crystals, and lay less than 200 meV per atom above them."}}, "run_times": {"this_property": ["The learned potential PET-OMat, screening of polarisation-switching paths (52 atoms, 3 paths): 35 s on 4 vCPUs (AMD EPYC).", "r²SCAN+U relaxation, 3 runs (52 atoms, spin-polarised): from 2.6 min (18 k-points, 2 steps) to 12 min (16 k-points, 18 steps) on 16 vCPUs, summing to 17 min.", "r²SCAN+U relaxation (52 atoms, 16 k-points, spin-polarised, 36 steps): 2.3 h on 32 vCPUs (Intel Xeon).", "r²SCAN+U single point, 2 runs (52 atoms, spin-polarised): 1.7 min (60 k-points) and 6.2 min (72 k-points) on 16 vCPUs.", "r²SCAN+U relaxation, with its SCF unconverged (52 atoms, 16 k-points, spin-polarised, 4 steps): 16 min on 16 vCPUs (AMD EPYC).", "r²SCAN+U single point with band energies, 6 runs (52 atoms, spin-polarised): from 3.8 min (60 k-points, bands at 36 k-points) to 12 min (72 k-points, bands at 15 k-points) on 16 vCPUs, summing to 47 min.", "Together these used 97 vCPU-hours."]}}